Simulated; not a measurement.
{"formula": "Ba2Pd6AuSb", "space_group": "C2/m", "property": "Mössbauer parameters", "of": {"nucleus": "121Sb"}, "method": {"name": "r²SCAN", "program": "dft", "known_error": "In our tests its isomer shifts missed 16 measured ones by 0.5 mm/s on average, and its quadrupole couplings missed 83 measured ones of various elements, three of them Sb's, by 10% in the median."}, "notes": ["The parameters are for atoms at rest. Velocities are for the γ ray of 37.13 keV. The coupling is eQVzz, for the ground level's tabulated quadrupole moment Q of −543 mb (Stone, IAEA, INDC(NDS)-0833, 2021).", "The isomer shift is against InSb, from the density at the nucleus by a straight line that is fitted to the measured shifts of 16 sites. In our tests that line put InSb itself at +0.47 mm/s, and not at zero. How well it ranks similar crystals hasn't been tested.", "Spin–orbit coupling is left out, which can move the gradients at and beside Au and Sb. In our tests it moved some heavy elements' by next to nothing, and Bi's in Bi₂Se₃ by over half."], "structure": {"cell": {"a": 12.654, "b": 5.586, "c": 8.992, "beta": 133.03}, "sites": [["Ba", "4i", 0.2674, 0, 0.8081], ["Pd", "4i", 0.2483, 0, 0.4025], ["Pd", "8j", 0.0153, 0.2412, 0.2771], ["Au", "2a", 0, 0, 0], ["Sb", "2d", 0, 0.5, 0.5]], "relaxed_in": "r²SCAN", "starting_structure": "a calculated one from the Alexandria database"}, "values": {"sites": {"Sb": {"isomer_shift_mm_per_s": 1.88, "quadrupole_coupling_mm_per_s": 5.99, "Vzz_1e21_V_per_m2": -13.7, "asymmetry": 0.54, "Vzz_axis": "at 35° to its shortest bond (to Pd)"}}}, "ground_state": {"method": "r²SCAN", "program": "dft", "energy_above_hull_meV_per_atom": 42, "magnetic_order": "none"}, "notes_on_the_results": {"notes": ["By Löwdin's projections, Sb's valence shell holds 1.49 s and 3.39 p electrons, of which the p orbital along the axis of Vzz holds 1.20 electrons, and the two across it 1.09 each on average. These counts move charge from anions to cations, so they compare only between sites with like neighbours, and to about 0.03 electron. In our tests an imbalance of under 0.2 electron followed the gradient poorly. In a few test crystals an s electron was worth about −19 mm/s of shift, and a p electron +1."]}, "run_times": {"this_property": ["r²SCAN single point with electric field gradients, 2 runs (10 atoms): 26 s (864 k-points) and 48 s (1,944 k-points) on 16 vCPUs (AMD EPYC).", "r²SCAN single point (10 atoms, 384 k-points): 21 s on 16 vCPUs (AMD EPYC).", "Together these used 25 vCPU-minutes."]}}